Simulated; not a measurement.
{"formula": "Mg2Cu3Si", "space_group": "P6_3/mmc", "property": "phonon-limited electrical resistivity", "method": {"name": "Harmonic phonons and their coupling to the electrons by linear response in r²SCAN, without spin–orbit coupling, and then the Boltzmann equation, whose result our own script scales to the converged plasma energy", "program": "dft", "known_error": "In our tests it gave 0.35 to 1.6 times the measured resistivities of 37 compounds, and typically 0.85 times."}, "notes": ["The mesh of phonons stands for a supercell 15 Å wide. The electrons' smearing of 0.4 eV, with which the phonons were calculated, can hide a weak charge-density wave. For the sums over the Fermi surface, the phonons and their coupling were interpolated onto a much denser mesh.", "The resistivity that is given without an axis is the inverse of the conductivity's mean over directions, the mean free path is a mean too, and the plasma energy a root mean square.", "In our tests on 20 superconductors, λ in r²SCAN was typically 1.5 times the value inferred from experiment."], "caution": "Some of these results are doubtful; see the notes after them.", "structure": {"cell": {"a": 4.977, "c": 7.821}, "sites": [["Mg", "4f", "1/3", "2/3", 0.0607], ["Cu", "6h", 0.8316, 0.6632, 0.25], ["Si", "2a", 0, 0, 0]], "relaxed_in": "r²SCAN", "starting_structure": "a calculated one from the Materials Project"}, "values": {"resistivity_300K_microohm_cm": 7.1, "resistivity_by_axis_300K_microohm_cm": {"a": 10, "c": 4.4}, "resistivity_rise_300K_percent_per_K": 0.39, "resistivity_77K_microohm_cm": 0.77, "resistivity_of_8nm_wire_along_best_of_three_axes_300K_microohm_cm": 12, "current_weighted_mean_free_path_300K_nm": 22, "drude_lifetime_300K_fs": 23, "electronic_thermal_conductivity_by_wiedemann_franz_300K_W_per_m_K": 100, "plasma_energy_eV": 5.4, "plasma_energy_by_axis_eV": {"a": 4.6, "c": 6.8}, "root_mean_square_fermi_speed_1e6_m_per_s": 0.87, "states_of_both_spins_at_fermi_level_per_eV_per_atom": 0.21, "electron_phonon_coupling_lambda": 0.2, "transport_electron_phonon_coupling": 0.19, "phonon_energy_below_which_half_of_the_transport_coupling_lies_meV": 26, "phonon_energy_below_which_half_of_the_resistivity_at_77K_lies_meV": 17}, "ground_state": {"method": "r²SCAN", "program": "dft", "energy_above_hull_meV_per_atom": 0, "magnetic_order": "none"}, "notes_on_the_results": {"notes": ["In μΩ cm, the resistivity is 1207 times the transport coupling, λ_tr, over the square of the plasma energy in eV, times 0.92 for how fully 300 K excites the phonons, and times 1.00 for the rest: the current favours the states that scatter least, and the bands change within kT of the Fermi level. The rise with temperature and the value at 77 K are by Ziman's formula, which at 77 K lay 10 to 80% above the full Boltzmann equation in our tests.", "The wire is a square one along c, the best of three directions at right angles, whose walls scatter every electron diffusely. Wires in other directions may differ: in our two tests on cubic metals, they gave up to 7% more in NiAl, and about twice as much in ReO₃.", "The mean free path isn't scaled to the converged plasma energy, and its convergence with the mesh for the Fermi surface wasn't checked. With an eighth of the points on the mesh for the Fermi surface, the resistivity comes out 1% lower, and the wire's differs by under 1%. The full mesh's density of states is within 3% of the converged one. The phonons' own mesh wasn't refined. At q = (0.5, 0, 0) and q = (0.5, 0, 0.5) in the reciprocal axes of the cell that is given, where a distortion would double the primitive cell, the phonons are merely interpolated, so an instability there could be missed."]}, "run_times": {"this_property": ["r²SCAN single point, 2 runs (12 atoms): 6 s (75 k-points) and 16 s (700 k-points) on 4 vCPUs (Intel Xeon 6975P-C).", "r²SCAN relaxation (12 atoms, 320 k-points, 5 steps): 3 s on one H100 GPU.", "r²SCAN DFPT electron–phonon coupling with its ground state, Boltzmann resistivity and Eliashberg equations (12 atoms, 144 k-points, 18-point q-mesh, 3,888-point fine k- and q-mesh): 11 min on 60 vCPUs (Intel Xeon).", "Together these used 11 vCPU-hours and 3 s of an H100."]}}